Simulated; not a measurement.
{"formula": "Ba2P2S6", "space_group": "P2_1/c", "property": "point defect", "of": {"defect": "Ba vacancy"}, "method": {"name": "HSE06 supercell at one k-point, with the atoms held where r²SCAN+rVV10 left them after a search in PBEsol, and corrected for its size", "program": "VASP 6.6.1, with our DFT code for the band gap and the permittivities, and pydefect 0.10.1 for the correction", "known_error": "This sort of defect wasn't checked systematically, but donors' levels deeper than 0.1 eV were 0.3 eV from measured ones on average, and anion vacancies' 0.5 eV."}, "notes": ["Charges from +4 to −2 were calculated, in a supercell of 60 atoms whose images lie 10.1 Å apart. There, at one mean-value k-point, away from Γ, VASP relaxed 20 defect structures with PBEsol, and then, with r²SCAN+rVV10, the best at each charge that the defect held. A relaxation stops, often at its first step in the second functional, once it is predicted to gain under 4 meV more in the first or 8 meV in the second, and that gain is counted. One that runs out of steps may have up to 50 meV left. The size correction (after Kumagai and Oba) uses a static permittivity of 8.2 to 9.1 by axis.", "VASP then ran HSE06 on six of the defect's structures and on the perfect cell, with the atoms held. Those are the states that were stable in r²SCAN or might become so, and the hybrid hasn't tested any other charge. The valence-band top is the perfect cell's highest level, moved by r²SCAN's step from its k-point to the true top, and the gap of 4.3 eV is HSE06's by our DFT code.", "The remaining notes are on the crystal's structure and ground state.", "The gap in r²SCAN+rVV10 is typically 20 to 30% too narrow, by our tests."], "caution": "Some of these results are doubtful; see the notes after them.", "structure": {"cell": {"a": 6.738, "b": 7.568, "c": 11.951, "beta": 123.17}, "sites": [["Ba", "4e", 0.2103, 0.0932, 0.2497], ["P", "4e", 0.1067, 0.6154, 0.061], ["S", "4e", 0.1369, 0.2054, 0.9622], ["S", "4e", 0.283, 0.7023, 0.9784], ["S", "4e", 0.3136, 0.5265, 0.2508]], "relaxed_in": "r²SCAN+rVV10", "starting_structure": "a measured one from the Crystallography Open Database"}, "values": {"host_band_gap_eV": 4.3, "stable_charges": null, "transition_levels": [{"charges": "+4/+1", "above_valence_band_eV": null, "below_conduction_band_eV": null}, {"charges": "+1/-2", "above_valence_band_eV": null, "below_conduction_band_eV": null}]}, "ground_state": {"method": "r²SCAN+rVV10", "program": "our DFT code", "energy_above_hull_meV_per_atom": 0, "magnetic_order": "none"}, "notes_on_the_results": {"notes": ["The study in r²SCAN has these doubts. At a charge of +3, but for the move of the valence-band top to HSE06's, holes are bound hardly more deeply than in the perfect crystal, if at all, and may lie on the host. So that charge isn't counted. The closed shell at a charge of +2 came out unstable beside a stable open one, from whose structure it wasn't started. So a lower form or spin of it may have been missed, and its energy and levels aren't settled. Two or more of the vacancy's holes can bond the anions around it in many ways, and the search began from few of those. In our tests on cations' vacancies a wider one lowered some states by over 1 eV, and changed the stable charges of 25 of 38, mostly by adding a positive one low in the gap. So at the charges that hold that many holes the energy may be too high, and a stable charge or a level may be missing or wrong. A charge of −1 may be stable too, since there is only a bound on its energy. Whether a charge more positive than +2 is stable isn't known, since that turns on an energy that this method can't give. The hybrid ran only on its structures, so a level beside a charge of +3 and +2 isn't settled here either.", "As the Fermi level rises through the gap, the defect's charge seems to go from +4 to +1, then −2. (+4/+1) isn't settled, and came out 0.27 eV above the valence-band top and 4.03 eV below the conduction-band bottom. It takes more than one electron at once (negative U), and there the charge +3 lies 0.08 eV higher and +2 lies 0.53 eV higher. (+1/−2) isn't settled: at a charge of −1, its hole might trap itself in so polar a crystal, and no distortion that would trap it was calculated. The charge of +1 may not be stable at all, since the state at a charge of −1 may lie lower.", "Counting from the valence-band top, the study from r²SCAN+rVV10's energies, in the same gap, has (+4/+3) at 0.28 eV; (+3/+1) at 0.53 eV; (+1/−2) unsettled at 0.79 eV. Not all of that study's levels are settled.", "At a charge of +1, with one unpaired electron and 56% of the atoms' spin on three S, its 9 nearest S (at first 3.22 to 3.56 Å away) move by up to 0.1 Å outwards and 0.1 Å inwards, and its 3 nearest P (at first 3.81 to 3.87 Å away) move about 0.05 Å inwards. At a charge of −2, its 9 nearest S (at first 3.22 to 3.56 Å away) move by up to 0.1 Å outwards and 0.1 Å inwards, and its 3 nearest P (at first 3.81 to 3.87 Å away) move by under 0.05 Å on average. At a charge of +4, its 9 nearest S (at first 3.22 to 3.56 Å away) move by up to 0.1 Å outwards and 0.2 Å inwards, and its 3 nearest P (at first 3.81 to 3.87 Å away) move by up to 0.1 Å outwards and 0.2 Å inwards.", "That near the valence-band top, and at so high a charge, (+4/+1) may not lie in the gap at all, given the error of the correction for the cell's size.", "These further numbers aren't settled. By HSE06's own states, at +4, +3, +2, +1, 0 and −2, (+1/−2) lies 0.78 eV above the valence-band top.", "HSE06 often makes so wide a gap too narrow, by a few tenths of an eV or, in the widest, by over 2 eV, so levels may lie further from one edge or both than is given, and one just inside the true gap may be missed."]}, "run_times": {"this_property": ["Our DFT code, r²SCAN single point (20 atoms, 24 k-points): 14 s on 4 vCPUs (AMD EPYC).", "Our DFT code, r²SCAN single point (20 atoms, 72 k-points): 11 s on 16 vCPUs (AMD EPYC).", "Our DFT code, r²SCAN single point with band energies, 2 runs (20 atoms, 24 k-points): 9 s (bands at 31 k-points) and 14 s (bands at 52 k-points) on 16 vCPUs (AMD EPYC).", "Our DFT code, r²SCAN single point with band energies (20 atoms, 36 k-points, bands at 4 k-points): 16 s on 4 vCPUs (AMD EPYC).", "Our DFT code, HSE06 single point with band energies (20 atoms, 12 k-points, bands at 5 k-points): 3.0 min on 16 vCPUs (AMD EPYC).", "Our DFT code, r²SCAN DFPT Γ-point phonons, permittivity and Born charges with their ground state (20 atoms, 24 k-points, further k-points of its own for the field's response): 62 s on 16 vCPUs (AMD EPYC).", "pydefect, finite-size charge corrections, 28 runs: 2 to 4 s each on 4 vCPUs, summing to 69 s.", "Its runs, timed or not, include those on the perfect crystal, and the semilocal search for the defect's structures."]}}